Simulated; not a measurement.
{"formula": "Ni3AsP", "space_group": "P2_1/c", "property": "plasma frequency and Fermi velocity", "method": {"name": "r²SCAN", "program": "The DFT code and BoltzTraP2 26.3.1", "known_error": "In our tests on 28 metals, its plasma frequencies missed the measured ones by 13% in the median and were mostly too high, most of all in the magnets Fe and FeSn, at 1.7 and 2.6 times the measured."}, "notes": ["BoltzTraP2 interpolated the bands from 1666 irreducible k-points. The sums over the Fermi surface are at 300 K, without spin–orbit coupling. The plasma frequency is Drude's, unscreened. All electrons are taken to have one mean free path λ, which isn't calculated. Correlations that make electrons heavier are left out."], "structure": {"cell": {"a": 6.36, "b": 5.543, "c": 7.225, "beta": 97.05}, "sites": [["Ni", "4e", 0.0938, 0.1388, 0.1127], ["Ni", "4e", 0.1977, 0.5366, 0.941], ["Ni", "4e", 0.277, 0.0435, 0.8161], ["As", "4e", 0.4553, 0.2443, 0.593], ["P", "4e", 0.0752, 0.7439, 0.6622]], "relaxed_in": "r²SCAN", "starting_structure": "a calculated one from the Alexandria database"}, "values": {"plasma_frequency_eV": 2.64, "rms_fermi_velocity_1e5_m_per_s": 2.96, "resistivity_times_mean_free_path_1e-16_ohm_m2": 22.7, "lowest_plasma_frequency_eV": 2.16, "highest_plasma_frequency_eV": 3.1, "resistivity_times_mean_free_path_along_best_axis_1e-16_ohm_m2": 17.2, "resistivity_times_mean_free_path_along_worst_axis_1e-16_ohm_m2": 31.9}, "ground_state": {"method": "r²SCAN", "program": "dft", "energy_above_hull_meV_per_atom": 75, "magnetic_order": "none"}, "notes_on_the_results": {"notes": ["The plasma frequency is 3.10 eV along b, 2.57 at 2° from c and 2.16 at 2° from the normal to the bc plane, with a root mean square of 2.64. On their own k-mesh, these sums have 0.39 states per eV and atom at the Fermi level.", "The resistivity times λ is 17.2 × 10⁻¹⁶ Ω m² along b, 23.4 along c and 31.9 normal to the bc plane, with a harmonic mean of 22.7."]}, "run_times": {"this_property": ["r²SCAN single point with band energies, 9 runs (20 atoms, 180 k-points): from 45 s (bands at 91 k-points) to 2.0 min (bands at 556 k-points) on 16 vCPUs (Intel Xeon), summing to 12 min.", "BoltzTraP2, band interpolation and Boltzmann transport, 4 runs (20 atoms, 10 bands): from 2 s (91 irreducible k-points) to 12 s (1,666 irreducible k-points) on 4 vCPUs (AMD EPYC), summing to 20 s.", "Together these used 3.2 vCPU-hours."]}}